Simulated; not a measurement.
{"formula": "Sb2S3", "space_group": "Pnma", "property": "a calculation that gave no result", "of": {"calculation": "a search for hops in a learned potential", "settings": {"ion": "S", "by": "interstitial"}}, "method": {"name": "a search for hops in a learned potential, for the crystal as relaxed in r²SCAN+rVV10", "program": "UPET 0.3.1, and our DFT code"}, "notes": ["The remaining notes are on the crystal's structure and ground state.", "The gap in r²SCAN+rVV10 is typically 20 to 30% too narrow, by our tests."], "caution": "The crystal's structure or ground state is in some doubt; see the notes after the results.", "structure": {"cell": {"a": 11.472, "b": 3.841, "c": 11.215}, "sites": [["Sb", "4c", 0.029, 0.25, 0.1734], ["Sb", "4c", 0.3525, 0.25, 0.9652], ["S", "4c", 0.0496, 0.25, 0.6224], ["S", "4c", 0.2048, 0.25, 0.3092], ["S", "4c", 0.376, 0.25, 0.5607]], "relaxed_in": "r²SCAN+rVV10", "starting_structure": "a measured one from the Crystallography Open Database"}, "ground_state": {"method": "r²SCAN+rVV10", "program": "our DFT code", "energy_above_hull_meV_per_atom": 0, "magnetic_order": "none"}, "notes_on_the_results": {"notes": ["No barrier is given for interstitial S, since the search in the learned potential failed to reach the saddle of a hop that may decide the barrier, and a second search, in PET-OMat, gave no sound path either. So DFT had no sound path to calculate. The search ran in the learned potential PET-MAD, in a supercell of 60 atoms that repeats every 11.2 Å, with the crystal's lattice held. The interstitial and its saddles were then relaxed again in a cell of 240 atoms (19.8 Å), whose energies are given. The potential has no notion of charge. The interstitial can rest in several forms. Form A is a pair of S atoms 2.03 Å apart that share one S3 site. Form B, which is 0.14 eV higher, is at (0.22, 0.08, 0.81), with 1 Sb at 2.54 Å and 1 S at 2.02 Å. Form C, which is 0.21 eV higher, is at (0.11, 0.25, 0.73), with 2 Sb at 2.74 Å and 1 S at 2.00 Å. Form D, which is 0.12 eV higher, is a pair of S atoms 2.05 Å apart that share one S3 site. Energies are counted from the interstitial's lowest form. The interstitial's lowest hops are one from form A to form D, of 1.33 Å, with its saddle at 0.13 eV; one from form D to form D, in which 3 atoms move together, by 1.80, 1.18 and 1.15 Å, at 0.36 eV (0.96 in the smaller cell); one from form B to form B, in which 2 atoms move together, by 1.52 and 1.52 Å, at 0.41 eV; one from form D to form D, in which 3 atoms move together, by 3.24, 1.15 and 1.15 Å, at 0.43 eV; one from form C to form C, of 3.84 Å along b, at 0.59 eV (0.43 in the smaller cell). Of 38 candidate hops, 10 were followed to a saddle, and 1 of those proved to be several hops in a row. As the potential relaxes them, without DFT, the hops that it followed to a saddle cross the crystal along b at 0.36 eV, which is at best an upper limit. That figure doesn't count as a value. Halfway along, and roughly relaxed by the potential in the smaller cell, one hop whose saddle wasn't reached lies at 0.36 eV. The search broke down there, so that is no result. Its band had its highest image at 1.54 eV when given up, which is no result either. The search was then repeated with PET-OMat as the potential. As the potential relaxes them, without DFT, the hops that it followed to a saddle cross the crystal along b at 0.48 eV, which is at best an upper limit. That figure doesn't count as a value. Halfway along, and roughly relaxed by the potential in the smaller cell, one hop whose saddle wasn't reached lies at 0.22 eV. The search broke down there, so that is no result. Its band had its highest image at 5.62 eV when given up, which is no result either. Every barrier, place, length and energy here, but the perfect crystal's, comes from structures that the learned potential relaxed and DFT didn't. Fixed settings of the search for hops, unless a run says otherwise: BFGS relaxes the defect's forms to 0.015 eV/Å or for 150 steps, whichever comes first. A band starts with 5 to 9 images between its ends, and has springs of 1 eV/Å² and the improved tangent. FIRE moves it to 0.3 eV/Å or for 25 steps, and then, with its top image climbing and looser limits for the others, to 0.04 eV/Å or for 80 steps. A band that passes a resting place is split there. A top image that hasn't settled is then moved on its own, by BFGS. A hop is given up if its ends relax to other places, if over 0.12 eV/Å is left on its top image, or if an atom jumps over 2.2 Å between images. In a larger cell BFGS relaxes each form and saddle to 0.01 eV/Å or for 110 steps, with a saddle kept from moving along its band. Any band still running 120 minutes into the search is stopped, and so is any relaxation at 180 minutes. Within one search, any second potential only recalculates the energies, with no atom moved, and its figures aren't given here.", "The remaining notes are on the crystal's structure and ground state.", "Only estimates put some other structures of this formula higher, so one may still be lower. They rest partly on a stored DFT result in ABINIT's r²SCAN, shifted by a fit to the scale of our DFT code's r²SCAN+rVV10, and partly on a structure that a learned potential relaxed, and DFT didn't."]}, "run_times": {"this_calculation": ["The learned potential PET-MAD, relaxations and nudged elastic bands for an interstitial's hops (61 atoms, at least 10 paths, minima and saddles relaxed again with 241 atoms): 28 min on 16 vCPUs (Intel Xeon).", "The learned potential PET-OMat, relaxations and nudged elastic bands for an interstitial's hops (61 atoms, at least 15 paths, minima and saddles relaxed again with 241 atoms): 35 min on 16 vCPUs (AMD EPYC).", "Together these used 17 vCPU-hours."]}}